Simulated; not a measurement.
{"formula": "V6C5", "space_group": "P3_112", "property": "a calculation that gave no result", "of": {"calculation": "a metal's optical spectrum", "settings": {"wavelength": 633, "thickness": 10, "windows": true}}, "method": {"name": "a metal's optical spectrum, for the crystal as relaxed in r²SCAN", "program": "dft"}, "caution": "The crystal's structure or ground state is in some doubt; see the notes after the results.", "structure": {"cell": {"a": 5.083, "c": 14.3}, "sites": [["V", "6c", 0.1357, 0.2475, 0.4094], ["V", "6c", 0.1108, 0.5843, 0.251], ["V", "6c", 0.4718, 0.2223, 0.2518], ["C", "3a", 0.1078, 0.8922, "1/3"], ["C", "3a", 0.4439, 0.5561, "1/3"], ["C", "3a", 0.7798, 0.2202, "1/3"], ["C", "3b", 0.446, 0.554, "5/6"], ["C", "3b", 0.7797, 0.2203, "5/6"]], "relaxed_in": "r²SCAN", "starting_structure": "a measured one from the Crystallography Open Database"}, "ground_state": {"method": "r²SCAN", "program": "dft", "energy_above_hull_meV_per_atom": 0, "magnetic_order": "none"}, "notes_on_the_results": {"notes": ["It was stopped before it finished.", "The remaining notes are on the crystal's structure and ground state.", "Learned potentials relaxed some other structures of this formula and put them higher, and DFT didn't calculate them, so one may still be lower."]}, "run_times": {"this_calculation": ["r²SCAN single point with independent-particle optics, unfinished (33 atoms, 192 k-points, 199 empty bands): 5.0 h on 16 vCPUs (AMD EPYC)."]}}